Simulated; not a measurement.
{"formula": "Pb3Mn5V2O16", "space_group": "P-3m1", "property": "shifts of the vibrations at Γ with pressure", "method": {"name": "harmonic modes at Γ, from force constants by displacements in r²SCAN+U, in cells with 2% less and more volume, with the shape and atoms relaxed, in the same magnetic order", "program": "The DFT code, with our own scripts for the modes and their slopes", "known_error": "We haven't tested a magnet's slopes against measurement, but in 14 insulators without moments, half of 62 measured slopes, all under 10 cm⁻¹ per GPa, were met within 0.4."}, "notes": ["A Grüneisen parameter is −d ln ν/d ln V, and a slope is that times the frequency over the bulk modulus, both at zero pressure and 0 K.", "A line whose frequency is imaginary or zero is given no shift.", "Under 50 cm⁻¹ neither a Grüneisen parameter nor a slope counts as a value, since a small error in the forces can change them much.", "In our tests, two codes' Grüneisen parameters differed by up to 0.15 for lines above 170 cm⁻¹, and mostly by up to 0.4 for those from 90 to 150, and none under 90 was compared. For a line near 90 cm⁻¹ that pressure softens fast, they were −5.9 and −4.4.", "Polar modes are taken at their transverse frequencies.", "A negative frequency is an imaginary one.", "The vibrations are calculated without spin–orbit coupling, which can shift them with such heavy atoms.", "The remaining notes are on the crystal's structure and ground state.", "In our tests on oxides of divalent Mn or Ni, the gap in r²SCAN with a U was mostly too narrow, by up to 1.8 eV.", "r²SCAN+U can choose the wrong magnetic order, or give one to a crystal that really has none."], "caution": "Some of these results are doubtful; see the notes after them.", "structure": {"cell": {"a": 5.732, "c": 11.391}, "sites": [["Pb", "1a", 0, 0, 0], ["Pb", "2d", "1/3", "2/3", 0.2354], ["Mn", "2c", 0, 0, 0.3091], ["Mn", "3f", 0.5, 0, 0.5], ["V", "2d", "1/3", "2/3", 0.8628], ["O", "2d", "1/3", "2/3", 0.0088], ["O", "2d", "1/3", "2/3", 0.5844], ["O", "6i", 0.1664, 0.8336, 0.8168], ["O", "6i", 0.1773, 0.8227, 0.4071]], "relaxed_in": "r²SCAN+U (U = 1.7 eV on Mn and 1 eV on V)", "starting_structure": "a measured one from the Crystallography Open Database"}, "values": {"highest_mode_slope_cm-1_per_GPa": 2.0, "highest_mode_gruneisen_parameter": 0.28, "least_gruneisen_parameter_of_modes_from_50_cm-1": -0.29, "modes": [{"frequency_cm-1": -38, "symmetry": "Eu", "allowed_in": "infrared", "gruneisen_parameter": null, "slope_cm-1_per_GPa": null, "kinetic_energy_and_motion": "Pb 63%, O 34%"}, {"frequency_cm-1": 48, "symmetry": "Eg", "allowed_in": "Raman", "gruneisen_parameter": null, "slope_cm-1_per_GPa": null, "kinetic_energy_and_motion": "Pb 95%"}, {"frequency_cm-1": 50, "symmetry": "A2u", "allowed_in": "infrared", "gruneisen_parameter": null, "slope_cm-1_per_GPa": null, "kinetic_energy_and_motion": "Pb 88%"}, {"frequency_cm-1": 58, "symmetry": "Eu", "allowed_in": "infrared", "gruneisen_parameter": 5.3, "slope_cm-1_per_GPa": 2.5, "kinetic_energy_and_motion": "Pb 50%, O 35%"}, {"frequency_cm-1": 78, "symmetry": "Eu", "allowed_in": "infrared", "gruneisen_parameter": 2.8, "slope_cm-1_per_GPa": 1.7, "kinetic_energy_and_motion": "O 50%, Mn 27%, Pb 22%"}, {"frequency_cm-1": 81, "symmetry": "A1u", "allowed_in": "neither Raman nor infrared", "gruneisen_parameter": 0.1, "slope_cm-1_per_GPa": 0.1, "kinetic_energy_and_motion": "O 100%; turns VO₄ groups"}, {"frequency_cm-1": 85, "symmetry": "A2g", "allowed_in": "neither Raman nor infrared", "gruneisen_parameter": 0.3, "slope_cm-1_per_GPa": 0.2, "kinetic_energy_and_motion": "O 100%; turns VO₄ groups"}, {"frequency_cm-1": 98, "symmetry": "A2u", "allowed_in": "infrared", "gruneisen_parameter": 4.3, "slope_cm-1_per_GPa": 3.3, "kinetic_energy_and_motion": "Pb 55%, O 20%"}, {"frequency_cm-1": 98, "symmetry": "A1g", "allowed_in": "Raman", "gruneisen_parameter": 2.2, "slope_cm-1_per_GPa": 1.7, "kinetic_energy_and_motion": "Pb 95%"}, {"frequency_cm-1": 102, "symmetry": "Eg", "allowed_in": "Raman", "gruneisen_parameter": 3.2, "slope_cm-1_per_GPa": 2.6, "kinetic_energy_and_motion": "O 59%, V 35%; shifts VO₄ groups"}, {"frequency_cm-1": 113, "symmetry": "Eu", "allowed_in": "infrared", "gruneisen_parameter": 2.4, "slope_cm-1_per_GPa": 2.1, "kinetic_energy_and_motion": "O 60%, Mn 17%"}, {"frequency_cm-1": 136, "symmetry": "Eg", "allowed_in": "Raman", "gruneisen_parameter": 1.0, "slope_cm-1_per_GPa": 1.1, "kinetic_energy_and_motion": "O 97%; turns VO₄ groups"}, {"frequency_cm-1": 153, "symmetry": "A1g", "allowed_in": "Raman", "gruneisen_parameter": 2.5, "slope_cm-1_per_GPa": 3.1, "kinetic_energy_and_motion": "V 45%, O 39%; shifts VO₄ groups"}, {"frequency_cm-1": 167, "symmetry": "A2u", "allowed_in": "infrared", "gruneisen_parameter": 2.3, "slope_cm-1_per_GPa": 3.1, "kinetic_energy_and_motion": "Mn 38%, O 34%, V 26%"}, {"frequency_cm-1": 196, "symmetry": "A1u", "allowed_in": "neither Raman nor infrared", "gruneisen_parameter": -0.29, "slope_cm-1_per_GPa": -0.5, "kinetic_energy_and_motion": "Mn 77%, O 23%"}, {"frequency_cm-1": 205, "symmetry": "Eg", "allowed_in": "Raman", "gruneisen_parameter": 1.79, "slope_cm-1_per_GPa": 2.9, "kinetic_energy_and_motion": "Mn 87%"}, {"frequency_cm-1": 207, "symmetry": "Eu", "allowed_in": "infrared", "gruneisen_parameter": 1.53, "slope_cm-1_per_GPa": 2.5, "kinetic_energy_and_motion": "Mn 90%"}, {"frequency_cm-1": 223, "symmetry": "A1g", "allowed_in": "Raman", "gruneisen_parameter": 1.76, "slope_cm-1_per_GPa": 3.1, "kinetic_energy_and_motion": "Mn 74%"}, {"frequency_cm-1": 234, "symmetry": "A2u", "allowed_in": "infrared", "gruneisen_parameter": 1.77, "slope_cm-1_per_GPa": 3.3, "kinetic_energy_and_motion": "Mn 81%, O 15%"}, {"frequency_cm-1": 249, "symmetry": "Eu", "allowed_in": "infrared", "gruneisen_parameter": 0.5, "slope_cm-1_per_GPa": 1.0, "kinetic_energy_and_motion": "Mn 73%, O 27%"}, {"frequency_cm-1": 300, "symmetry": "Eg", "allowed_in": "Raman", "gruneisen_parameter": 0.65, "slope_cm-1_per_GPa": 1.6, "kinetic_energy_and_motion": "O 95%"}, {"frequency_cm-1": 303, "symmetry": "Eu", "allowed_in": "infrared", "gruneisen_parameter": 0.21, "slope_cm-1_per_GPa": 0.5, "kinetic_energy_and_motion": "O 92%; bends VO₄ groups"}, {"frequency_cm-1": 318, "symmetry": "Eg", "allowed_in": "Raman", "gruneisen_parameter": 0.52, "slope_cm-1_per_GPa": 1.3, "kinetic_energy_and_motion": "O 98%; bends VO₄ groups"}, {"frequency_cm-1": 339, "symmetry": "A2u", "allowed_in": "infrared", "gruneisen_parameter": 0.21, "slope_cm-1_per_GPa": 0.6, "kinetic_energy_and_motion": "O 82%, V 17%; bends VO₄ groups"}, {"frequency_cm-1": 348, "symmetry": "Eu", "allowed_in": "infrared", "gruneisen_parameter": 0.15, "slope_cm-1_per_GPa": 0.4, "kinetic_energy_and_motion": "O 70%, V 26%; bends VO₄ groups"}, {"frequency_cm-1": 366, "symmetry": "Eu", "allowed_in": "infrared", "gruneisen_parameter": 1.14, "slope_cm-1_per_GPa": 3.3, "kinetic_energy_and_motion": "Mn 54%, O 45%; stretches Mn–O"}, {"frequency_cm-1": 368, "symmetry": "Eg", "allowed_in": "Raman", "gruneisen_parameter": 0.23, "slope_cm-1_per_GPa": 0.7, "kinetic_energy_and_motion": "O 78%, V 21%; bends VO₄ groups"}, {"frequency_cm-1": 388, "symmetry": "A1g", "allowed_in": "Raman", "gruneisen_parameter": 0.66, "slope_cm-1_per_GPa": 2.0, "kinetic_energy_and_motion": "O 89%; bends VO₄ groups"}, {"frequency_cm-1": 390, "symmetry": "Eu", "allowed_in": "infrared", "gruneisen_parameter": 0.84, "slope_cm-1_per_GPa": 2.6, "kinetic_energy_and_motion": "Mn 51%, O 48%"}, {"frequency_cm-1": 395, "symmetry": "A2u", "allowed_in": "infrared", "gruneisen_parameter": 0.52, "slope_cm-1_per_GPa": 1.6, "kinetic_energy_and_motion": "O 74%, Mn 23%"}, {"frequency_cm-1": 419, "symmetry": "A1u", "allowed_in": "neither Raman nor infrared", "gruneisen_parameter": 1.75, "slope_cm-1_per_GPa": 5.8, "kinetic_energy_and_motion": "O 77%, Mn 23%; stretches Mn–O"}, {"frequency_cm-1": 441, "symmetry": "Eu", "allowed_in": "infrared", "gruneisen_parameter": 1.16, "slope_cm-1_per_GPa": 4.1, "kinetic_energy_and_motion": "O 81%, Mn 19%; stretches Mn–O"}, {"frequency_cm-1": 444, "symmetry": "A2g", "allowed_in": "neither Raman nor infrared", "gruneisen_parameter": 1.37, "slope_cm-1_per_GPa": 4.8, "kinetic_energy_and_motion": "O 100%; stretches Mn–O"}, {"frequency_cm-1": 450, "symmetry": "A1g", "allowed_in": "Raman", "gruneisen_parameter": 1.12, "slope_cm-1_per_GPa": 4.0, "kinetic_energy_and_motion": "O 96%; stretches Mn–O"}, {"frequency_cm-1": 464, "symmetry": "Eg", "allowed_in": "Raman", "gruneisen_parameter": 0.99, "slope_cm-1_per_GPa": 3.7, "kinetic_energy_and_motion": "O 99%; stretches Mn–O"}, {"frequency_cm-1": 486, "symmetry": "A1g", "allowed_in": "Raman", "gruneisen_parameter": 0.72, "slope_cm-1_per_GPa": 2.8, "kinetic_energy_and_motion": "O 99%"}, {"frequency_cm-1": 492, "symmetry": "Eg", "allowed_in": "Raman", "gruneisen_parameter": 1.42, "slope_cm-1_per_GPa": 5.6, "kinetic_energy_and_motion": "O 98%; stretches Mn–O"}, {"frequency_cm-1": 505, "symmetry": "Eu", "allowed_in": "infrared", "gruneisen_parameter": 0.74, "slope_cm-1_per_GPa": 3.0, "kinetic_energy_and_motion": "O 91%; stretches Mn–O"}, {"frequency_cm-1": 511, "symmetry": "A2u", "allowed_in": "infrared", "gruneisen_parameter": 0.66, "slope_cm-1_per_GPa": 2.7, "kinetic_energy_and_motion": "Mn 71%, O 28%"}, {"frequency_cm-1": 564, "symmetry": "Eu", "allowed_in": "infrared", "gruneisen_parameter": 1.35, "slope_cm-1_per_GPa": 6.1, "kinetic_energy_and_motion": "O 74%, Mn 25%; stretches Mn–O"}, {"frequency_cm-1": 574, "symmetry": "Eg", "allowed_in": "Raman", "gruneisen_parameter": 0.79, "slope_cm-1_per_GPa": 3.6, "kinetic_energy_and_motion": "O 100%; stretches Mn–O"}, {"frequency_cm-1": 589, "symmetry": "A1g", "allowed_in": "Raman", "gruneisen_parameter": 0.7, "slope_cm-1_per_GPa": 3.3, "kinetic_energy_and_motion": "O 99%; stretches Mn–O"}, {"frequency_cm-1": 607, "symmetry": "A2u", "allowed_in": "infrared", "gruneisen_parameter": 0.97, "slope_cm-1_per_GPa": 4.7, "kinetic_energy_and_motion": "O 91%; stretches Mn–O"}, {"frequency_cm-1": 622, "symmetry": "A2u", "allowed_in": "infrared", "gruneisen_parameter": 0.73, "slope_cm-1_per_GPa": 3.6, "kinetic_energy_and_motion": "O 60%, Mn 40%; stretches Mn–O"}, {"frequency_cm-1": 728, "symmetry": "Eu", "allowed_in": "infrared", "gruneisen_parameter": 0.96, "slope_cm-1_per_GPa": 5.5, "kinetic_energy_and_motion": "O 64%, V 36%; stretches V–O antisymmetrically"}, {"frequency_cm-1": 738, "symmetry": "Eg", "allowed_in": "Raman", "gruneisen_parameter": 0.96, "slope_cm-1_per_GPa": 5.6, "kinetic_energy_and_motion": "O 64%, V 36%; stretches V–O antisymmetrically"}, {"frequency_cm-1": 800, "symmetry": "A2u", "allowed_in": "infrared", "gruneisen_parameter": 0.67, "slope_cm-1_per_GPa": 4.2, "kinetic_energy_and_motion": "O 88%; stretches V–O"}, {"frequency_cm-1": 820, "symmetry": "A1g", "allowed_in": "Raman", "gruneisen_parameter": 0.61, "slope_cm-1_per_GPa": 4.0, "kinetic_energy_and_motion": "O 88%; stretches V–O"}, {"frequency_cm-1": 884, "symmetry": "A1g", "allowed_in": "Raman", "gruneisen_parameter": 0.21, "slope_cm-1_per_GPa": 1.5, "kinetic_energy_and_motion": "O 78%, V 22%; stretches V–O"}, {"frequency_cm-1": 904, "symmetry": "A2u", "allowed_in": "infrared", "gruneisen_parameter": 0.28, "slope_cm-1_per_GPa": 2.0, "kinetic_energy_and_motion": "O 81%, V 18%; stretches V–O"}], "bulk_modulus_GPa": 125, "percent_change_of_axes_for_1_percent_of_volume": {"a": 0.31, "c": 0.38}}, "ground_state": {"method": "r²SCAN+U", "program": "dft", "energy_above_hull_meV_per_atom": 0, "magnetic_order": "ferromagnetic", "kind_of_order_is_decided_in_this_method": false}, "notes_on_the_results": {"notes": ["Those differ slightly, which adds to the error of any difference between the runs, and can by itself fail a check.", "The lowest frequency is too near zero to tell whether the crystal would distort, since for such a vibration a real one under 60 cm⁻¹ can't be told from an imaginary one.", "Its harmonic spectrum, by frozen waves, has a mode of 53i cm⁻¹ at M, so the crystal may distort at 0 K, and all of this is for the undistorted structure.", "The remaining notes are on the crystal's structure and ground state.", "The magnetic order is undecided, since the lowest states are too close to rank with confidence."]}, "run_times": {"this_property": ["r²SCAN+U relaxation in a fixed cell, 5 runs (26 atoms, 196 k-points, spin-polarised): from 33 s (2 steps) to 2.0 min (5 steps) on 16 vCPUs, summing to 5.8 min.", "r²SCAN+U finite-difference Γ-point phonons with their ground state (26 atoms, 72 k-points, spin-polarised): 9.3 min on 16 vCPUs (Intel Xeon).", "r²SCAN+U finite-difference Γ-point phonons with their ground state, 3 runs (26 atoms, 375 k-points, spin-polarised): 56 to 74 min each on 16 vCPUs (Intel Xeon), summing to 3.4 h.", "Together these used 58 vCPU-hours."]}}